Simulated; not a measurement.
{"formula": "Ge2TeSe", "space_group": "R3m", "property": "point defect", "of": {"defect": "Te on Se's site"}, "method": {"name": "r²SCAN+rVV10 supercell at one k-point, searched from several starting structures in PBEsol, corrected for its size, and set against HSE06's band edges", "program": "VASP 6.6.1, with our DFT code for the band edges and the permittivity, and pydefect 0.10.1 for the correction", "known_error": "This sort of defect wasn't checked systematically, but donors' levels deeper than 0.1 eV were 0.4 eV from measured ones on average, and anion vacancies' 0.6 eV; formation energies were 0.5 eV off for Schottky and Frenkel pairs, nearly all in halides, and a like calculation of neutral oxygen vacancies was 0.8 eV off."}, "notes": ["Charges from +2 to −2 were calculated, in a supercell of 48 atoms whose images lie 11.4 Å apart. There, at one mean-value k-point, away from Γ, VASP relaxed 15 defect structures with PBEsol, and then, with r²SCAN+rVV10, the best at each charge that the defect held. A relaxation stops, often at its first step in the second functional, once it is predicted to gain under 4 meV more in the first or 8 meV in the second, and that gain is counted. One that runs out of steps may have up to 50 meV left. The size correction (after Kumagai and Oba) uses a static permittivity of 16 to 26 by axis.", "The remaining notes are on the crystal's structure and ground state.", "With spin–orbit coupling a gap in r²SCAN+rVV10 is usually too narrow, so it needn't be nearer the real one than the gap without."], "caution": "Some of these results are doubtful; see the notes after them.", "values": {"host_band_gap_eV": 0.45, "stable_charges": [0, -2], "further_charges_may_be_stable": true, "transition_levels": [{"charges": "0/-2", "above_valence_band_eV": 0.33, "below_conduction_band_eV": 0.13}], "formation_energy_with_fermi_level_at_valence_band_top_eV": {"0": -0.09, "-2": 0.56}, "formation_energy_with_fermi_level_in_mid_gap_eV": -0.09, "growth_for_these_energies": {"favours_the_defect": "most", "chemical_potentials_from_elements_at_0_K_eV": {"Te": -0.07, "Se": -0.42}, "in_equilibrium_with": ["the phases into which the crystal would decompose, in its place", "solid GeSe from Alexandria", "solid GeTe from Alexandria"]}}, "structure": {"cell": {"a": 3.941, "c": 23.933}, "sites": [["Ge", "3a", 0, 0, 0], ["Ge", "3a", 0, 0, 0.17], ["Te", "3a", 0, 0, 0.5681], ["Se", "3a", 0, 0, 0.3864]], "relaxed_in": "r²SCAN+rVV10", "starting_structure": "a calculated one from the Alexandria database"}, "ground_state": {"method": "r²SCAN+rVV10", "program": "our DFT code", "energy_above_hull_meV_per_atom": 85, "magnetic_order": "none"}, "notes_on_the_results": {"notes": ["Aligned by the mean electrostatic potential, HSE06's valence-band top lies 0.04 eV below r²SCAN+rVV10's, and its conduction-band bottom 0.15 eV above r²SCAN+rVV10's, whose gap is 0.26 eV with the supercell's settings. These values leave out spin–orbit coupling, which narrows the ground state's gap by 0.14 eV. Unless it is said below, a deep level stays put while those edges move, so its depth changes by that edge's shift.", "The level (0/−2) takes more than one electron at once, and there the charge −1 lies at most 0.13 eV higher (which is what a free electron adds to the charge of 0), so the size of any negative U isn't known.", "At a charge of 0, it has 3 Ge at 2.79 Å, where Se had 3 Ge at 2.61 Å. At a charge of −2, it has 5 Ge at 2.79 to 3.34 Å, where Se had 3 Ge at 2.61 Å, and 2 Ge atoms have moved 0.6 to 0.8 Å off their sites.", "These energies put the crystal 85 meV per atom above its competing phases of other formulas, so it is taken as level with them, which narrows the chemical potentials' range or fixes them.", "That near the conduction-band bottom, and at so high a charge, (0/−2) may not lie in the gap at all, given the error of the correction for the cell's size.", "With the Fermi level less than 0.17 eV below the conduction-band bottom its energy is below zero, so it would form until it had pushed the Fermi level back. No growth is in equilibrium with so unstable a crystal. Its own atoms' chemical potentials are on average 0.09 eV higher than those that are used, and one element's may be many times that, which would shift the formation energies, but not the levels. When neutral it costs about nothing, so it mixes freely with the host.", "The level (0/−2) lies inside r²SCAN's own conduction band, and would leave the gap if it moved with that edge to HSE06's. An electron that might trap itself beside it wasn't sought. Only the nearest neighbours are listed, so longer bonds may be left out.", "The remaining notes are on the crystal's structure and ground state.", "Another structure of this formula, one from the Materials Project in space group R-3m, whose strongest bonds, judged by their lengths, form a three-dimensional network, lies 11 meV per atom below the crystal.", "In r²SCAN+rVV10, a gap as narrow as this crystal's is often half the real one, or less."]}, "run_times": {"this_property": ["Our DFT code, r²SCAN single point, 2 runs (4 atoms): 5 s (100 k-points) and 7 s (432 k-points) on 4 vCPUs (AMD EPYC).", "Our DFT code, r²SCAN single point with band energies, 6 runs (4 atoms, 256 k-points): from 6 s (bands at 23 k-points) to 10 s (bands at 152 k-points) on 4 vCPUs (AMD EPYC), summing to 45 s.", "Our DFT code, HSE06 single point with band energies (4 atoms, 196 k-points, bands at 6 k-points): 80 s on 16 vCPUs (AMD EPYC).", "Our DFT code, r²SCAN DFPT Γ-point phonons, permittivity and Born charges with their ground state (4 atoms, 256 k-points, 864-point k-mesh for the density and further k-points of its own for the field's response): 37 s on 16 vCPUs (AMD EPYC).", "pydefect, finite-size charge corrections, 13 runs: 2 to 3 s each on 4 vCPUs (AMD EPYC), summing to 34 s.", "Its runs, timed or not, include those on the perfect crystal, and any on an element, but not those behind its hull of competing phases."]}}